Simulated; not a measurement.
{"subject": "A step of wet etching: the Si–O bond of Si(OSiH₃)₃–OSiH₃, attacked in water by HO₂⁻, keeping its O–O bond, with 3 further water molecules", "context": "The cluster is a free molecule that stands for one site of SiO₂, with no lattice to hold it. The etchant is met in the SC-1 clean. Clusters and etchants are crossed systematically, so this needn't be a workable etch, and one step's rate isn't a film's etch rate.", "cluster_smiles": "[SiH3]O[Si:1](O[SiH3])(O[SiH3])[O:2][SiH3]", "etchant_smiles": "[O-:3]O", "numbered_atoms": "1 is the centre, 2 leaves it, and 3 or an atom like it attacks. Protons on N, O, S and halogens are free to move, so the names are of the starting forms.", "total_charge": -1, "method": {"search": "A learned potential (OrbMol-v2), with a correction for the solvent that we fitted to DFT, searched at random for the complexes, intermediates and saddles, with protons passing directly or by way of the other molecules. It kept only paths on which the named etchant breaks the named bond, though a water may bind the centre too, and which leave the cluster's other bonds whole. So an attack by another of the molecules, on another bond or on a capping group may be faster. Most of that search ran on a quicker network that we taught to copy the potential, which then refined the lowest. All structures are closed shells, so no path by way of radicals, or of the solid's own electrons and holes, was searched.", "structures_and_vibrations": "B3LYP-D4 in PySCF, in a C-PCM continuum of water with SMD's radii (but at least 2 Å for metals), then converged the lowest candidates, followed each saddle downhill to both its ends by relaxations in short steps, and gave the vibrations, by differences of its forces. Its basis is def2-SVP on H to F, and def2-TZVP on heavier atoms without the main groups' f functions, with diffuse functions on N, chalcogens and halogens. Every structure, vibration and energy here is from DFT or beyond. ", "energies": "Final energies are single points by PySCF, in the def2-TZVPD basis with density fitting, in SMD's continuum of water at 25 °C, with SMD18's radii for Br and I and at least 2 Å for each metal. Elements past Kr have def2's scalar-relativistic core potentials, and there is no other relativity, no spin–orbit coupling and no counterpoise correction. The second continuum is C-PCM, with 1.2 times the van der Waals radii (1.32 Å for H, and at least 2.4 Å for metals) and no surface tensions. The values in a vacuum are on the same structures. There most ions with two or more negative charges don't bind their last electrons, which only the basis holds in. CCSD(T) is a composite estimate of its basis limit in a vacuum, with ωB97M-V's solvation energy added: Hartree–Fock in quadruple zeta, MP2's correlation extrapolated from triple and quadruple zeta (both by PySCF), and Psi4's DLPNO-CCSD(T) less its local MP2 in triple zeta, with its normal cut-offs, but for a tight one on pairs and looser ones on triples. The bases are jun-cc-pV(n+d)Z for H, B to F and Al to Cl, cc-pwCVnZ for the d block, and aug-cc-pwCVnZ less its highest diffuse shell for the heavier p block, with core potentials from Cu on. The d block's outer cores and the heavier p block's d shells are correlated, and other cores are frozen. On 14 small reactions of ours, the local approximation was 0.014 eV (0.6% of their mean size) from canonical CCSD(T) on average, and at most 0.04 eV (3%), and bound every complex a little too weakly.", "charges_and_bond_orders": "Charges, Wiberg's bond orders (both in intrinsic atomic orbitals) and frontier levels are ωB97M-V's in SMD. Atoms are numbered by their lines in that point's own structure, and angles are in degrees.", "free_energies": "A free energy adds to each method's energy the zero-point and thermal terms of a rigid rotor and harmonic oscillator, with Grimme's free-rotor entropy for soft modes, at 1 mol/L. Each state is the lowest arrangement that was found for it, with no symmetry number or entropy of conformers, so values are for one bond. Changes of conformer and of hydrogen bonds, the moves of protons away from an intermediate's centre or within the reactants' and products' complexes, and a metal's uptake of water are all taken to be fast.", "barriers_and_rates": "The barrier is the largest rise in free energy along the path, from the separate reactants, their complex, or any intermediate that is reached before that rise's top. B3LYP-D4, with estimated thermal terms, judges which minima off the path are so reached. But where such a minimum seemed deep enough to raise the barrier, and its way in lay within about 30 kJ/mol of that top, ωB97M-V at 25 °C settles it for all methods. Every method's barrier is along the path that is lowest by ωB97M-V, which needn't be its own lowest. Rates are Eyring's, with no tunnelling or recrossing. The continuum is that of pure water at 25 °C at every temperature, which is a rough stand-in for a hot or concentrated bath, and its own entropy is counted in the energy. Bringing molecules together costs a gas's entropy here, so a barrier from the separate reactants probably grows too fast with temperature, by roughly 15 kJ/mol in 100 K, and these rates give no reliable activation energy."}, "known_errors": "These calculations missed their check against measurements, in every method. On 31 measured rates of molecules in water, ωB97M-V's barriers are 13 kJ/mol (17%) off on average, which is over a hundredfold in rate. It orders 49 of 53 clearly different pairs of molecules' rates rightly, but its differences are about as far off as the measured ones are large. Against 19 etch rates of Si, Ge and their compounds, each taken as one site's barrier, it's 27 kJ/mol (30%) off, and orders only 16 of 21 clear pairs rightly, so it doesn't predict selectivities. Its 22 activation energies are 30 kJ/mol (51%) too low on average. No molecule tested an oxidation, fluoride's attack on Si, or any bond of Si or Ge but Si–O, and nothing tested HfO₂, ZrO₂, a low-k film or any III–V compound but AlN. For Si–O bonds, ωB97M-V's barriers are 13 kJ/mol (19%) too high on average for four methylsiloxanes with H₃O⁺ and OH⁻, but 30 (30%) too low against six etch rates of silica. In our own tests, three new searches in place of the one, with an earlier and less thorough way of following them up, moved 102 barriers by 4 kJ/mol (6%) on average, 13 of them by over 10, and by at most 26. Converging and vibrating the structures again in a triple-zeta basis on every atom moved 21 smaller cases' barriers by 1.2 kJ/mol (1.4%) on average, and by at most 4. The forces leave out the grid's response. Adding it, on a finer grid, moved 34 structures' free energies by 0.3 kJ/mol on average (0.4% of a typical barrier), and by at most 3.", "separate_reactants": {"about": "The zero of every level is the cluster alone at 1 mol/L, and the etchant together with its waters at 1 mol/L, each in the continuum. The etchant's waters are arranged as in a further search, for forms with fewer hydrogen bonds, whose softer vibrations lower the free energy. ", "cluster": {"centre": "Si3", "centre's_charge": 1.95, "centre's_neighbours": [{"atoms": "Si3–O8", "group": "O(Si), which leaves", "length_ang": 1.62, "bond_order": 0.73, "charge": -1.02, "hydrogen_bonds_accepted": 0}, {"atoms": "Si3–O2", "group": "O(Si)", "length_ang": 1.618, "bond_order": 0.73, "charge": -1.01, "hydrogen_bonds_accepted": 0, "angle_from_the_leaving_atom": 110}, {"atoms": "Si3–O4", "group": "O(Si)", "length_ang": 1.62, "bond_order": 0.73, "charge": -1.02, "hydrogen_bonds_accepted": 0, "angle_from_the_leaving_atom": 110}, {"atoms": "Si3–O6", "group": "O(Si)", "length_ang": 1.615, "bond_order": 0.74, "charge": -1.01, "hydrogen_bonds_accepted": 0, "angle_from_the_leaving_atom": 110}], "highest_filled_eV": -11.039, "lowest_empty_eV": 0.713, "imaginary_modes_counted_as_real_per_cm": ["9i"]}, "etchant_with_its_waters": {"molecules": "HO₂⁻ + 3 H₂O", "highest_filled_eV": -8.871, "imaginary_modes_counted_as_real_per_cm": ["54i"]}}, "mechanism": "associative: the centre takes a new group, and the bond breaks afterwards", "lowest_path_found": [{"point": "the reactants' complex", "molecules": "Si₅H₁₂O₄ + HO₂⁻ + 3 H₂O", "free_energy_at_25_C_kJ_per_mol": {"ωB97M-V": 41.9, "PBE0-D3(BJ)": 42.6, "r²SCAN-D4": 39.4, "LC-ωPBE-D3(BJ)": 44.3, "ωB97M-V in C-PCM": 45.9}, "energy_without_thermal_terms_by_ωB97M-V_kJ_per_mol": -32.1, "centre": "Si3", "centre's_charge": 1.93, "centre's_neighbours": [{"atoms": "Si3–O8", "group": "O(Si), which leaves", "length_ang": 1.615, "bond_order": 0.74, "charge": -1.01, "hydrogen_bonds_accepted": 0}, {"atoms": "Si3–O2", "group": "O(Si)", "length_ang": 1.615, "bond_order": 0.74, "charge": -1.0, "hydrogen_bonds_accepted": 0, "angle_from_the_leaving_atom": 111}, {"atoms": "Si3–O4", "group": "O(Si)", "length_ang": 1.627, "bond_order": 0.72, "charge": -1.0, "hydrogen_bonds_accepted": 1, "angle_from_the_leaving_atom": 108}, {"atoms": "Si3–O6", "group": "O(Si)", "length_ang": 1.622, "bond_order": 0.73, "charge": -1.0, "hydrogen_bonds_accepted": 1, "angle_from_the_leaving_atom": 110}], "imaginary_modes_counted_as_real_per_cm": ["20i"]}, {"point": "saddle 1", "what": "Between the two ends of its descents, Si3–O10 forms.", "unstable_mode_per_cm": "101i", "that_mode_mostly_changes": ["Si3–O10"], "free_energy_at_25_C_kJ_per_mol": {"ωB97M-V": 52.2, "PBE0-D3(BJ)": 61.7, "r²SCAN-D4": 50.6, "LC-ωPBE-D3(BJ)": 62.2, "ωB97M-V in C-PCM": 49.1}, "energy_without_thermal_terms_by_ωB97M-V_kJ_per_mol": -36.3, "centre": "Si3", "centre's_charge": 1.9, "centre's_neighbours": [{"atoms": "Si3–O8", "group": "O(Si), which leaves", "length_ang": 1.629, "bond_order": 0.71, "charge": -1.0, "hydrogen_bonds_accepted": 0}, {"atoms": "Si3–O2", "group": "O(Si)", "length_ang": 1.62, "bond_order": 0.73, "charge": -1.0, "hydrogen_bonds_accepted": 0, "angle_from_the_leaving_atom": 117}, {"atoms": "Si3–O4", "group": "O(Si)", "length_ang": 1.668, "bond_order": 0.65, "charge": -1.02, "hydrogen_bonds_accepted": 0, "angle_from_the_leaving_atom": 102}, {"atoms": "Si3–O6", "group": "O(Si)", "length_ang": 1.637, "bond_order": 0.71, "charge": -1.01, "hydrogen_bonds_accepted": 0, "angle_from_the_leaving_atom": 115}, {"atoms": "Si3–O10", "group": "O(O)", "length_ang": 2.426, "bond_order": 0.16, "charge": -0.52, "hydrogen_bonds_accepted": 2, "angle_from_the_leaving_atom": 75}]}, {"point": "intermediate 1", "what": "an adduct", "molecules": "Si₅H₁₃O₆⁻ + 3 H₂O", "free_energy_at_25_C_kJ_per_mol": {"ωB97M-V": 17.6, "PBE0-D3(BJ)": 28.1, "r²SCAN-D4": 19.0, "LC-ωPBE-D3(BJ)": 25.5, "ωB97M-V in C-PCM": 12.5}, "energy_without_thermal_terms_by_ωB97M-V_kJ_per_mol": -78.6, "centre": "Si3", "centre's_charge": 1.84, "centre's_neighbours": [{"atoms": "Si3–O8", "group": "O(Si), which leaves", "length_ang": 1.667, "bond_order": 0.67, "charge": -1.01, "hydrogen_bonds_accepted": 0}, {"atoms": "Si3–O2", "group": "O(Si)", "length_ang": 1.661, "bond_order": 0.67, "charge": -1.0, "hydrogen_bonds_accepted": 0, "angle_from_the_leaving_atom": 120}, {"atoms": "Si3–O4", "group": "O(Si)", "length_ang": 1.745, "bond_order": 0.55, "charge": -1.02, "hydrogen_bonds_accepted": 0, "angle_from_the_leaving_atom": 93}, {"atoms": "Si3–O6", "group": "O(Si)", "length_ang": 1.679, "bond_order": 0.65, "charge": -1.01, "hydrogen_bonds_accepted": 0, "angle_from_the_leaving_atom": 122}, {"atoms": "Si3–O10", "group": "O(O)", "length_ang": 1.845, "bond_order": 0.46, "charge": -0.49, "hydrogen_bonds_accepted": 2, "angle_from_the_leaving_atom": 83}]}, {"point": "saddle 2", "what": "Between the two ends of its descents, Si3–O8 breaks and H27 moves from O11 to O8.", "unstable_mode_per_cm": "137i", "that_mode_mostly_changes": ["Si3–O8"], "free_energy_at_25_C_kJ_per_mol": {"ωB97M-V": 69.9, "PBE0-D3(BJ)": 72.8, "r²SCAN-D4": 64.2, "LC-ωPBE-D3(BJ)": 77.7, "ωB97M-V in C-PCM": 64.8}, "energy_without_thermal_terms_by_ωB97M-V_kJ_per_mol": -23.5, "centre": "Si3", "centre's_charge": 1.88, "centre's_neighbours": [{"atoms": "Si3–O8", "group": "O(Si), which leaves", "length_ang": 2.451, "bond_order": 0.17, "charge": -1.01, "hydrogen_bonds_accepted": 2}, {"atoms": "Si3–O2", "group": "O(Si)", "length_ang": 1.627, "bond_order": 0.71, "charge": -1.0, "hydrogen_bonds_accepted": 0, "angle_from_the_leaving_atom": 79}, {"atoms": "Si3–O4", "group": "O(Si)", "length_ang": 1.655, "bond_order": 0.66, "charge": -1.02, "hydrogen_bonds_accepted": 0, "angle_from_the_leaving_atom": 176}, {"atoms": "Si3–O6", "group": "O(Si)", "length_ang": 1.63, "bond_order": 0.72, "charge": -1.0, "hydrogen_bonds_accepted": 1, "angle_from_the_leaving_atom": 80}, {"atoms": "Si3–O10", "group": "O(O)", "length_ang": 1.675, "bond_order": 0.72, "charge": -0.55, "hydrogen_bonds_accepted": 0, "angle_from_the_leaving_atom": 82}], "other_changing_bonds": [{"atoms": "O8–H27", "length_ang": 1.455, "bond_order": 0.21}, {"atoms": "O11–H27", "length_ang": 1.038, "bond_order": 0.63}], "other_imaginary_modes_counted_as_real_per_cm": ["10i"]}, {"point": "the products' complex", "molecules": "Si₄H₁₀O₅ + SiH₃O⁻ + 3 H₂O", "free_energy_at_25_C_kJ_per_mol": {"ωB97M-V": 35.6, "PBE0-D3(BJ)": 36.2, "r²SCAN-D4": 26.9, "LC-ωPBE-D3(BJ)": 43.4, "ωB97M-V in C-PCM": 32.0}, "energy_without_thermal_terms_by_ωB97M-V_kJ_per_mol": -50.5, "centre": "Si3", "centre's_charge": 1.94, "centre's_neighbours": [{"atoms": "Si3–O8", "group": "O(Si), which leaves", "length_ang": 3.934, "bond_order": 0, "charge": -1.02, "hydrogen_bonds_accepted": 3}, {"atoms": "Si3–O2", "group": "O(Si)", "length_ang": 1.616, "bond_order": 0.74, "charge": -1.01, "hydrogen_bonds_accepted": 0}, {"atoms": "Si3–O4", "group": "O(Si)", "length_ang": 1.609, "bond_order": 0.75, "charge": -1.01, "hydrogen_bonds_accepted": 0}, {"atoms": "Si3–O6", "group": "O(Si)", "length_ang": 1.613, "bond_order": 0.75, "charge": -1.01, "hydrogen_bonds_accepted": 0}, {"atoms": "Si3–O10", "group": "O(O)", "length_ang": 1.666, "bond_order": 0.66, "charge": -0.56, "hydrogen_bonds_accepted": 1}]}], "barrier": {"at_25_C_kJ_per_mol": {"ωB97M-V": 69.9, "PBE0-D3(BJ)": 72.8, "r²SCAN-D4": 64.2, "LC-ωPBE-D3(BJ)": 77.7, "ωB97M-V in C-PCM": 64.8}, "range_over_the_methods_kJ_per_mol": 13.5, "that_range_as_percent_of_ωB97M-V's_barrier": 19, "by_ωB97M-V_it_runs": "from the separate reactants to saddle 2", "its_parts_by_ωB97M-V_kJ_per_mol": {"energy_in_a_vacuum": -107.4, "the_continuum": 83.9, "zero_point_energy": 19.0, "thermal_enthalpy": -9.7, "minus_T_times_entropy": 84.1}, "the_same_rise_by_the_structures'_B3LYP-D4_kJ_per_mol": 79.4}, "rates": [{"celsius": 25, "barrier_by_ωB97M-V_kJ_per_mol": 69.9, "log10_of_the_rate_per_second_with_1_mol_per_L_of_etchant": {"ωB97M-V": 0.5, "PBE0-D3(BJ)": 0.0, "r²SCAN-D4": 1.5, "LC-ωPBE-D3(BJ)": -0.8, "ωB97M-V in C-PCM": 1.4}, "log10_of_the_dilute_rate_constant_from_the_separate_reactants_by_ωB97M-V_L_per_mol_s": 0.5}, {"celsius": 80, "barrier_by_ωB97M-V_kJ_per_mol": 83.9, "log10_of_the_rate_per_second_with_1_mol_per_L_of_etchant": {"ωB97M-V": 0.5, "PBE0-D3(BJ)": 0.0, "r²SCAN-D4": 1.3, "LC-ωPBE-D3(BJ)": -0.7, "ωB97M-V in C-PCM": 1.2}}], "other_minima": [{"point": "intermediate 2", "what": "an adduct", "molecules": "Si₅H₁₃O₅⁻ + H₂O₂ + 2 H₂O", "free_energy_at_25_C_kJ_per_mol": {"ωB97M-V": 19.1, "PBE0-D3(BJ)": 26.9, "r²SCAN-D4": 19.3, "LC-ωPBE-D3(BJ)": 26.0, "ωB97M-V in C-PCM": 14.5}, "energy_without_thermal_terms_by_ωB97M-V_kJ_per_mol": -86.2, "centre": "Si3", "centre's_charge": 1.84, "centre's_neighbours": [{"atoms": "Si3–O8", "group": "O(Si), which leaves", "length_ang": 1.786, "bond_order": 0.51, "charge": -1.0, "hydrogen_bonds_accepted": 1}, {"atoms": "Si3–O2", "group": "O(Si)", "length_ang": 1.773, "bond_order": 0.52, "charge": -1.02, "hydrogen_bonds_accepted": 0, "angle_from_the_leaving_atom": 180}, {"atoms": "Si3–O4", "group": "O(Si)", "length_ang": 1.681, "bond_order": 0.65, "charge": -1.0, "hydrogen_bonds_accepted": 0, "angle_from_the_leaving_atom": 89}, {"atoms": "Si3–O6", "group": "O(Si)", "length_ang": 1.68, "bond_order": 0.66, "charge": -1.02, "hydrogen_bonds_accepted": 0, "angle_from_the_leaving_atom": 89}, {"atoms": "Si3–O13", "group": "OH", "length_ang": 1.686, "bond_order": 0.68, "charge": -0.88, "hydrogen_bonds_accepted": 1, "angle_from_the_leaving_atom": 91}]}], "net_reaction": {"about": "That bond's reaction with the neutral reagent, between separate molecules in the continuum with no explicit water, each at 1 mol/L but for water, which is pure. Against eight measured equilibria, ωB97M-V's net reactions are 28 kJ/mol (109%) too favourable for the four in which HF replaces a borate's OH, and 6 (47%) off on average for the rest.", "smiles": "OO + [SiH3]O[Si](O[SiH3])(O[SiH3])O[SiH3] >> OO[Si](O[SiH3])(O[SiH3])O[SiH3] + O[SiH3]", "free_energy_at_25_C_kJ_per_mol": {"ωB97M-V": 32.2, "PBE0-D3(BJ)": 35.9, "r²SCAN-D4": 30.4, "LC-ωPBE-D3(BJ)": 38.4, "CCSD(T)": 33.1, "ωB97M-V in C-PCM": 32.2}, "energy_without_thermal_terms_by_ωB97M-V_kJ_per_mol": 31.1}, "other_saddles_or_held_points": {"about": "These are the structures' own B3LYP-D4 energies, with no thermal terms, above the reactants' complex. None is on the paths above.", "list": [{"between": ["intermediate 1", "a side reaction's product"], "is_a_saddle": true, "energy_kJ_per_mol": 10.5, "changing_bonds_ang": ["Si–O 2.52", "Si–O 2.75"]}, {"between": ["the reactants' complex", "intermediate 2"], "is_a_saddle": true, "energy_kJ_per_mol": 31.3, "changing_bonds_ang": ["Si–O 2.21", "O–H 1.29", "O–H 1.15"]}]}, "starts_in_the_search": 8060, "series": ["Si–OSiH₃, with OH or OSiH₃ on the centre, in which what changes is the number of OSiH₃ groups on the centre", "Si–OSiH₃, with F or OSiH₃ on the centre, in which what changes is the number of OSiH₃ groups on the centre", "Si–OSiH₃, with OSiH₃ or CH₃ on the centre, in which what changes is the number of CH₃ groups on the centre", "Si–OSiH₃, with OSiH₃ or H on the centre, in which what changes is the number of H groups on the centre", "Si(OSiH₃)₃–OSiH₃ with each etchant"], "structures_ang": {"the separate cluster": ["Si -1.192 -1.717 2.276", "O -0.596 -0.362 1.550", "Si -0.119 0.371 0.189", "O 1.457 0.733 0.298", "Si 2.892 0.341 1.013", "O -0.957 1.737 -0.004", "Si -1.911 2.668 -0.976", "O -0.377 -0.610 -1.075", "Si 0.247 -1.410 -2.373", "H -0.313 -2.060 3.416", "H -2.563 -1.438 2.763", "H -1.220 -2.835 1.303", "H 3.979 0.722 0.084", "H 2.938 -1.116 1.281", "H 3.029 1.087 2.286", "H -2.137 1.975 -2.267", "H -3.203 2.896 -0.291", "H -1.230 3.962 -1.209", "H -0.202 -0.740 -3.615", "H 1.728 -1.398 -2.302", "H -0.251 -2.804 -2.345"], "the reactants' complex": ["Si 1.458 -0.441 2.554", "O 0.267 0.050 1.513", "Si -0.150 1.055 0.319", "O -1.414 0.426 -0.489", "Si -3.076 0.520 -0.453", "O 1.099 1.209 -0.706", "Si 1.647 2.166 -1.947", "O -0.583 2.499 0.901", "Si -0.610 3.572 2.154", "O 0.035 -2.600 -1.128", "O -0.549 -1.769 -2.182", "O 2.407 -1.531 -0.774", "O 0.426 -4.915 -2.296", "O -1.513 -2.504 1.004", "H 2.753 0.146 2.143", "H 1.521 -1.917 2.526", "H 1.104 0.024 3.914", "H -3.547 0.402 0.946", "H -3.590 -0.592 -1.277", "H -3.499 1.821 -1.018", "H 2.906 1.564 -2.432", "H 0.635 2.197 -3.028", "H 1.888 3.536 -1.439", "H -2.018 3.933 2.432", "H 0.155 4.777 1.760", "H 0.004 2.948 3.349", "H -0.843 -0.979 -1.688", "H 2.217 -0.582 -0.729", "H 1.498 -1.952 -0.904", "H 0.283 -4.016 -1.858", "H 1.263 -4.825 -2.774", "H -1.238 -1.680 1.432", "H -0.939 -2.542 0.176"], "saddle 1": ["Si 0.320 -1.548 -3.058", "O -0.314 -0.451 -2.016", "Si -0.963 -0.155 -0.561", "O -2.520 0.265 -0.989", "Si -4.009 0.021 -0.350", "O -1.257 -1.445 0.401", "Si -0.570 -2.131 1.732", "O -0.447 1.183 0.211", "Si -0.830 2.712 0.661", "O 1.308 -0.646 0.133", "O 1.939 -1.753 -0.570", "O 3.025 2.559 1.234", "O 2.666 -0.020 2.275", "O 2.418 1.338 -1.214", "H -0.469 -1.447 -4.315", "H 0.190 -2.932 -2.550", "H 1.726 -1.226 -3.384", "H -4.470 -1.370 -0.592", "H -4.013 0.274 1.114", "H -4.949 0.960 -1.007", "H -1.630 -2.973 2.342", "H -0.144 -1.118 2.723", "H 0.558 -3.029 1.383", "H -2.293 2.940 0.561", "H -0.399 2.910 2.064", "H -0.125 3.678 -0.215", "H 1.645 -2.531 -0.063", "H 2.824 2.279 0.312", "H 2.919 1.717 1.732", "H 2.134 -0.307 1.462", "H 2.050 -0.102 3.017", "H 1.729 1.762 -1.745", "H 1.950 0.589 -0.728"], "intermediate 1": ["Si 0.710 -1.315 -2.942", "O -0.257 -0.699 -1.776", "Si -0.407 -0.360 -0.157", "O -2.116 -0.041 -0.294", "Si -3.123 -0.028 -1.577", "O -0.658 -1.665 0.870", "Si -2.046 -2.347 1.438", "O -0.089 1.173 0.416", "Si -1.055 2.456 0.764", "O 1.400 -0.593 0.134", "O 1.811 -1.962 -0.085", "O 2.969 2.700 1.669", "O 3.117 1.354 -0.845", "O 2.135 0.241 2.589", "H 0.156 -0.869 -4.246", "H 0.698 -2.798 -2.914", "H 2.107 -0.830 -2.841", "H -2.720 0.969 -2.605", "H -3.226 -1.355 -2.238", "H -4.476 0.344 -1.086", "H -2.922 -2.832 0.345", "H -2.806 -1.412 2.303", "H -1.630 -3.514 2.256", "H -2.029 2.143 1.838", "H -0.156 3.536 1.244", "H -1.784 2.949 -0.431", "H 1.150 -2.445 0.454", "H 2.186 3.272 1.676", "H 2.665 1.852 2.078", "H 3.118 1.913 -0.039", "H 2.529 0.606 -0.595", "H 2.873 -0.308 2.891", "H 1.874 -0.133 1.705"], "saddle 2": ["Si 1.362 1.342 -3.101", "O 0.712 0.960 -1.635", "Si 0.588 -0.320 -0.637", "O 1.429 -1.501 -1.435", "Si 2.822 -2.364 -1.324", "O -0.900 -0.980 -0.548", "Si -2.473 -0.498 -0.739", "O -0.558 1.399 0.682", "Si -0.622 2.911 0.091", "O 1.569 -0.363 0.719", "O 1.381 0.491 1.867", "O -0.255 -1.158 3.444", "O -2.031 0.903 2.875", "O -0.747 -3.092 1.506", "H 0.664 0.598 -4.177", "H 1.179 2.797 -3.296", "H 2.806 1.007 -3.128", "H 2.961 -3.146 -2.576", "H 2.774 -3.294 -0.169", "H 3.992 -1.465 -1.176", "H -2.559 0.731 -1.555", "H -3.154 -1.604 -1.456", "H -3.135 -0.311 0.568", "H -1.372 3.796 1.035", "H 0.727 3.527 -0.078", "H -1.325 3.016 -1.216", "H 0.555 1.032 1.544", "H -1.001 -0.520 3.348", "H 0.476 -0.673 3.004", "H -2.928 0.655 2.608", "H -1.549 1.098 2.022", "H -0.805 -2.540 0.707", "H -0.583 -2.436 2.226"], "the products' complex": ["Si -0.828 -2.587 -0.196", "O -1.185 -0.973 -0.224", "Si -1.233 0.376 -1.111", "O -2.444 1.321 -0.634", "Si -3.417 1.817 0.609", "O -1.374 0.015 -2.677", "Si -0.573 -0.294 -4.090", "O 2.003 -0.466 0.961", "Si 2.906 -1.798 1.103", "O 0.130 1.298 -0.851", "O 1.277 0.486 -1.246", "O 0.127 2.704 1.666", "O 2.933 1.929 1.842", "O -0.035 0.087 2.569", "H -0.740 -2.999 1.220", "H 0.457 -2.835 -0.888", "H -1.911 -3.335 -0.878", "H -3.073 1.069 1.840", "H -3.216 3.268 0.814", "H -4.822 1.550 0.227", "H 0.223 -1.535 -3.946", "H -1.596 -0.467 -5.145", "H 0.315 0.843 -4.425", "H 3.331 -2.340 -0.224", "H 2.187 -2.905 1.804", "H 4.159 -1.550 1.881", "H 1.588 0.081 -0.328", "H 0.181 2.458 0.724", "H -0.021 1.829 2.098", "H 2.077 2.401 1.863", "H 2.667 1.025 1.528", "H -0.820 -0.291 2.144", "H 0.727 -0.179 1.972"], "intermediate 2": ["Si 3.012 -0.824 -0.686", "O 1.993 0.233 0.010", "Si 0.266 0.232 0.412", "O 0.623 0.349 2.050", "Si 2.048 0.508 2.852", "O 0.049 1.648 -0.467", "Si 1.137 2.533 -1.324", "O -1.474 0.240 0.816", "Si -2.183 0.196 2.289", "O -2.975 0.682 -1.322", "O -3.031 -0.585 -2.008", "O -2.320 -2.671 -0.316", "O 0.102 -1.262 -0.351", "O -0.558 -0.902 -3.011", "H 2.664 -1.110 -2.105", "H 3.081 -2.125 0.035", "H 4.376 -0.229 -0.670", "H 1.705 0.586 4.295", "H 2.768 1.750 2.480", "H 2.947 -0.656 2.658", "H 1.744 1.774 -2.446", "H 2.211 3.107 -0.477", "H 0.371 3.664 -1.911", "H -3.651 0.127 2.057", "H -1.800 -1.001 3.083", "H -1.919 1.409 3.106", "H -0.164 -1.028 -2.115", "H -2.836 -2.709 0.503", "H -2.738 -1.958 -0.850", "H -2.421 0.486 -0.506", "H -0.762 -1.711 -0.216", "H -0.112 -0.125 -3.380", "H -2.152 -0.628 -2.483"]}, "run_times": ["search by a learned potential (OrbMol-v2) plus a model of solvation (33 atoms): 780 s on 32 vCPUs (Intel Xeon).", "convergence of saddles, with the descents to their ends, by B3LYP-D4 in C-PCM water, in PySCF, 3 runs (33 atoms): 968 to 3,374 s each on 16 vCPUs (AMD EPYC, Intel Xeon).", "relaxation of the lowest candidates by B3LYP-D4 in C-PCM water, in PySCF, 4 runs (33 atoms): 659 to 845 s each on 16 vCPUs (AMD EPYC, Intel Xeon).", "vibrations by B3LYP-D4 in C-PCM water, in PySCF, 6 runs (33 atoms): 950 to 1,732 s each on 32 vCPUs (AMD EPYC, Intel Xeon).", "search by a learned potential (OrbMol-v2) plus a model of solvation, 3 runs (12 to 21 atoms): 227 to 329 s each on 16 vCPUs (AMD EPYC).", "relaxation of the lowest candidates by B3LYP-D4 in C-PCM water, in PySCF, 2 runs (19 to 21 atoms): 329 to 409 s each on 8 vCPUs (AMD EPYC, Intel Xeon).", "vibrations by B3LYP-D4 in C-PCM water, in PySCF, 2 runs (19 to 21 atoms): 369 to 614 s each on 16 vCPUs (AMD EPYC).", "relaxation of the lowest candidates by B3LYP-D4 in C-PCM water, in PySCF, 3 runs (4 to 12 atoms): 17 to 139 s each on 4 vCPUs (AMD EPYC).", "vibrations by B3LYP-D4 in C-PCM water, in PySCF, 3 runs (4 to 12 atoms): 13 to 170 s each on 4 vCPUs (AMD EPYC).", "search by a learned potential (OrbMol-v2) plus a model of solvation, 2 runs (4 to 6 atoms): 18 to 60 s each on 4 vCPUs (AMD EPYC).", "def2-TZVPD single points in PySCF, in four functionals in SMD water, and in ωB97M-V also in C-PCM and a vacuum, 6 runs (33 atoms): 803 to 1,479 s each on 8 vCPUs (AMD EPYC, Intel Xeon).", "def2-TZVPD single points in PySCF, in four functionals in SMD water, and in ωB97M-V also in C-PCM and a vacuum, 5 runs (4 to 21 atoms): 22 to 406 s each on 4 vCPUs (AMD EPYC, Intel Xeon)."]}